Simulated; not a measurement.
{"formula": "Li8N2Te", "space_group": "I4_1md", "property": "elastic stiffness", "method": {"name": "r²SCAN, from the stresses under strains of about 1% with the atoms relaxed, at 0 K", "program": "dft", "known_error": "In our tests of r²SCAN on semiconductors and insulators without moments, the bulk modulus was typically 6% from the measured one (167 crystals), and the shear modulus 4%, mostly too high (57)."}, "notes": ["The constants are the independent ones, in Voigt's notation, with x along a and y in the plane of a and b.", "The first three moduli are a polycrystal's, as Hill's means of Reuss's and Voigt's bounds, and they give the sound speeds and the Debye temperature. The hydrostatic bulk modulus is a single crystal's, in the limit of zero pressure. The minimum conductivity is Cahill's estimate of what vibrations alone would carry in the same solid fully disordered, at high temperature, and isn't the crystal's.", "An elastically stable crystal can still have unstable vibrations.", "The values leave out spin–orbit coupling.", "The remaining notes are on the crystal's structure and ground state.", "The gap in r²SCAN is typically 20 to 30% too narrow, by our tests."], "structure": {"cell": {"a": 7.167, "c": 10.191}, "sites": [["Li", "4a", 0, 0, 0], ["Li", "4a", 0, 0, 0.4178], ["Li", "8b", 0, 0.1542, 0.1845], ["Li", "16c", 0.1861, 0.2456, 0.5476], ["N", "8b", 0, 0.269, 0.3759], ["Te", "4a", 0, 0, 0.7296]], "relaxed_in": "r²SCAN", "starting_structure": "a calculated one from the Materials Project"}, "values": {"bulk_modulus_GPa": 50.1, "shear_modulus_GPa": 39.6, "young_modulus_GPa": 94.0, "poisson_ratio": 0.19, "elastically_stable": true, "elastic_constants_GPa": {"C11": 107, "C12": 24.0, "C13": 21.8, "C33": 102, "C44": 37.0, "C66": 41.5}, "density_g_per_cm3": 2.68, "hydrostatic_bulk_modulus_GPa": 50.1, "bulk_modulus_bounds_GPa": [50.1, 50.1], "shear_modulus_bounds_GPa": [39.5, 39.6], "universal_anisotropy_index": 0.02, "bulk_over_shear_modulus": 1.27, "young_moduli_along_x_y_z_GPa": [98.5, 98.5, 94.9], "linear_compressibilities_along_x_y_z_per_TPa": [6.47, 6.47, 7.02], "longitudinal_sound_speed_km_per_s": 6.2, "transverse_sound_speed_km_per_s": 3.84, "mean_sound_speed_km_per_s": 4.24, "debye_temperature_K": 553, "minimum_lattice_thermal_conductivity_W_per_m_K": 1.5}, "ground_state": {"method": "r²SCAN", "program": "dft", "energy_above_hull_meV_per_atom": 0, "magnetic_order": "none"}, "run_times": {"this_property": ["r²SCAN relaxation in a fixed cell for the elastic constants, 5 runs (22 atoms, 75 k-points): from 9 s (3 steps) to 16 s (4 steps) on 16 vCPUs (AMD EPYC), summing to 69 s."]}}